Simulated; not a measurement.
{"formula": "P4O7S", "space_group": "P-1", "property": "electric field gradients and quadrupole couplings", "method": {"name": "r²SCAN+rVV10", "program": "dft", "known_error": "In our tests on 74 crystals, 83 quadrupole couplings of various elements lay typically 10% from the measured ones, and within 25% four times in five, though small ones can be far off."}, "notes": ["The gradients are for atoms at rest. Vzz is the tensor's principal value of largest size. A coupling is the size of eQVzz/h, for the isotope's tabulated quadrupole moment Q (Stone, IAEA, INDC(NDS)-0833, 2021). A site's number counts its element's sites in the structure's order.", "The remaining notes are on the crystal's structure and ground state.", "In a crystal of molecules, the gap in r²SCAN+rVV10 was typically 35 to 45% narrower than by G₀W₀ in our tests."], "values": {"sites": {"P1": {"Vzz_1e21_V_per_m2": -17.4, "asymmetry": 0.08}, "P2": {"Vzz_1e21_V_per_m2": -7.74, "asymmetry": 0.18}, "P3": {"Vzz_1e21_V_per_m2": -8.13, "asymmetry": 0.24}, "P4": {"Vzz_1e21_V_per_m2": -17.5, "asymmetry": 0.06}, "O1": {"Vzz_1e21_V_per_m2": 12.8, "asymmetry": 0.48, "Vzz_axis": "at 27° to its shortest bond (to P)", "isotope": "17O", "quadrupole_coupling_size_MHz": 7.91, "highest_NQR_line_MHz": 2.28}, "O2": {"Vzz_1e21_V_per_m2": 12.2, "asymmetry": 0.5, "Vzz_axis": "at 28° to its shortest bond (to P)", "isotope": "17O", "quadrupole_coupling_size_MHz": 7.57, "highest_NQR_line_MHz": 2.18}, "O3": {"Vzz_1e21_V_per_m2": 12.6, "asymmetry": 0.32, "Vzz_axis": "at 25° to its shortest bond (to P)", "isotope": "17O", "quadrupole_coupling_size_MHz": 7.8, "highest_NQR_line_MHz": 2.29}, "O4": {"Vzz_1e21_V_per_m2": 7.14, "asymmetry": 0.1, "Vzz_axis": "towards a neighbouring P", "isotope": "17O", "quadrupole_coupling_size_MHz": 4.42, "highest_NQR_line_MHz": 1.32}, "O5": {"Vzz_1e21_V_per_m2": 12.9, "asymmetry": 0.58, "Vzz_axis": "at 30° to its shortest bond (to P)", "isotope": "17O", "quadrupole_coupling_size_MHz": 8.02, "highest_NQR_line_MHz": 2.27}, "O6": {"Vzz_1e21_V_per_m2": 12.4, "asymmetry": 0.55, "Vzz_axis": "at 28° to its shortest bond (to P)", "isotope": "17O", "quadrupole_coupling_size_MHz": 7.68, "highest_NQR_line_MHz": 2.19}, "O7": {"Vzz_1e21_V_per_m2": 12.9, "asymmetry": 0.46, "Vzz_axis": "at 26° to its shortest bond (to P)", "isotope": "17O", "quadrupole_coupling_size_MHz": 7.98, "highest_NQR_line_MHz": 2.31}, "S": {"Vzz_1e21_V_per_m2": 17.4, "asymmetry": 0.11, "isotope": "33S", "quadrupole_coupling_size_MHz": 29.2, "highest_NQR_line_MHz": 14.6}}}, "structure": {"cell": {"a": 6.654, "b": 7.1, "c": 7.942, "alpha": 92.94, "beta": 104.65, "gamma": 94.32}, "sites": [["P", "2i", 0.132, 0.2692, 0.2765], ["P", "2i", 0.2063, 0.0244, 0.8504], ["P", "2i", 0.2387, 0.7493, 0.5907], ["P", "2i", 0.2765, 0.6424, 0.9452], ["O", "2i", -0.0078, 0.7093, 0.5639], ["O", "2i", 0.034, 0.0455, 0.2027], ["O", "2i", 0.0219, 0.6189, 0.8708], ["O", "2i", 0.256, 0.2229, 0.9113], ["O", "2i", 0.2795, 0.9657, 0.6788], ["O", "2i", 0.3078, 0.8798, 0.9844], ["O", "2i", 0.337, 0.6325, 0.7531], ["S", "2i", 0.3409, 0.7116, 0.3925]], "relaxed_in": "r²SCAN+rVV10", "starting_structure": "a calculated one from the Materials Project"}, "ground_state": {"method": "r²SCAN+rVV10", "program": "dft", "energy_above_hull_meV_per_atom": 80, "magnetic_order": "none"}, "notes_on_the_results": {"notes": ["By Löwdin's projections, O1's p orbital along the axis of Vzz holds 1.44 electrons, and the two across it 1.79 each on average; O5's p orbital along the axis of Vzz holds 1.46 electrons, and the two across it 1.79 each on average; O7's p orbital along the axis of Vzz holds 1.44 electrons, and the two across it 1.79 each on average. These counts move charge from anions to cations, so they compare only between sites with like neighbours, and to about 0.03 electron. In our tests such counts followed large changes of a gradient, but not always those of about 10%."]}, "run_times": {"this_property": ["r²SCAN+rVV10 single point with electric field gradients (24 atoms, 120 k-points): 22 s on 16 vCPUs (Intel Xeon).", "r²SCAN+rVV10 single point (24 atoms, 120 k-points): 21 s on 16 vCPUs (AMD EPYC).", "Together these used 11 vCPU-minutes."]}}